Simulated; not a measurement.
{"material": "amorphous Sc₂O₃", "defect": "P in place of Sc", "method": "These results are calculated by density functional theory, in the hybrid HSE06 unless a key names another functional. The film is modelled by 6 periodic cells, with no surface, which were chosen from 11 for a low energy and a wide gap. First the learned potential PET-MAD-S 1.6 quenched them from the melt at about 300 K/ps, with springs to keep hot anions from pairing. r²SCAN then aged each by keeping whichever of over 100 local disturbances lowered it, and r²SCAN+rVV10 relaxed it to zero stress. Plain r²SCAN then relaxed its atoms once more. Each site is a random Sc atom of a cell. The film only relaxes about the defect, and isn't melted or annealed with it, so an impurity that was there during growth may be bonded otherwise. Our plane-wave PAW DFT code relaxed each charge at fixed volume and spin, first in r²SCAN (500 eV) from distorted starts and from the neighbouring charges' structures, and then in HSE06 (450 eV) from the best of those, at Γ. Spin–orbit coupling and zero-point motion are left out. Charged cells have Kumagai and Oba's correction, and vertical levels that of Gake et al., both in our own code, with the film's dielectric constants from perturbation theory in r²SCAN, at Γ in one to three of its cells.", "known_error": "In our tests, mostly on vacancies, H and main-group guests in oxides and nitrides, a site's thermodynamic level in HSE06 moved by 0.05 eV in VASP at the same structures (root mean square), by 0.2 in a cell four times as large, and by 0.2 with 60% more starts, which moved a mean of six sites by 0.1. Most hardly moved, and a few by 1 eV or more. Those starts moved HSE06's vertical levels by 0.4 eV, and formation energies in both HSE06 and r²SCAN by 0.2, apart from two sites in Si₃N₄. Where we compared them, HSE06's gaps of such cells lay from about 1.5 eV under measured ones (SiO₂ and AlN) to about 1 over (Nb₂O₅), so whether a level near an edge is in a real film's gap isn't settled.", "check_against_measurements": "In HSE06, eleven vertical levels in amorphous oxides were 0.9 eV from measured absorption, photoemission and detrapping energies (root mean square), which misses our bar of 0.6, though an absorption also has the attraction that these leave out. The error in a change was 1.2 eV, against 2.1 for predicting none. HSE06's thermodynamic levels in two silicate glasses failed against redox potentials in melts: under 80% of pairs were in order, and changes were worse than predicting none. A melt compensates each charge and these cells don't, and the errors follow the defect's charge, by about 1 eV for each unit.", "definitions": "A level is the Fermi level at which two relaxed charges are equal in energy, whatever barrier lies between them. A vertical level keeps the atoms of its first charge, and has no attraction between electron and hole. Each method's edges are its own highest filled and lowest empty levels of the same cell with nothing added. They can be tail states, and they and the film's own traps can lie on the miscoordinated atoms that a fast quench leaves. U is the level at which a charge gains an electron less that at which it loses one. It is given only at sites where every carrier is on or beside the defect, and the spin on the P changes in both steps with no bond between anions made or broken, so its mean needn't be the difference of the mean levels. A carrier counts as spread if under about half of it lies in a sphere of 15 atoms' volume. So small a cell can't hold a shallow, hydrogen-like state. A state with no unpaired electron is spin-restricted. Each method has its own state of each charge, which is the lowest that it found, except that one with a spread carrier has to be 0.7 eV lower to count, and one with a carrier trapped elsewhere 0.5 eV. Charges that weren't tried can be lower, as the film itself can trap further carriers. A bond is any contact within 0.45 Å of the covalent radii's sum that no third atom bridges at over 80°. Formation energies have the Fermi level at the method's own valence edge, and exchange atoms with black P and hcp Sc. They leave out what the glass itself gained, where undoing the defect shows a gain. If the P held all the change, its formal valence would be the charge plus 3. An atom's spin or share is that in its Voronoi cell.", "charges_tried": ["+2", "+1", "0", "−1"], "site": "4 of 6", "place_angstrom": [4.82, 6.47, 9.22], "bonds_of_the_Sc_that_was_there_in_r2scan": "O at 1.96, O at 2.05, O at 2.07, O at 2.08, O at 2.13, O at 2.30 Å", "the_host_cells_atoms_by_number_of_bonds_in_r2scan": {"O": {"3": 13, "4": 43, "5": 7}, "Sc": {"5": 8, "6": 32, "7": 2}}, "structure_before_relaxing_made_from_the_r2scan_host": {"lattice_angstrom": [[11.027, -0.122, -0.189], [-0.12, 10.62, 0.17], [-0.19, 0.171, 10.776]], "positions_angstrom": {"O1": [2.89, 3.08, 10.77], "O2": [1.71, 7.63, 6.31], "O3": [9.1, 9.19, 2.52], "O4": [2.95, 7.36, 9.34], "O5": [10.65, 0.15, 7.75], "O6": [8.34, 1.77, 1.38], "O7": [5.42, 10.42, 2.35], "O8": [5.38, 1.63, 0.07], "O9": [8.6, 3.64, 9.01], "O10": [4.48, 5.34, 0.27], "O11": [9.45, 4.36, 0.92], "O12": [4.14, 10.11, 10.25], "O13": [6.62, 3.95, 1.01], "O14": [6.63, 7.41, 5.62], "O15": [5.94, 8.07, 9.3], "O16": [0.76, 5.6, 4.47], "O17": [7.19, 2.51, 3.78], "O18": [2.58, 1.16, 2.16], "O19": [5.64, 10.41, 7.6], "O20": [5.43, 2.51, 8.28], "O21": [4.78, 2.36, 5.37], "O22": [0.58, 3.05, 1.67], "O23": [3.97, 7.84, 4.57], "O24": [7.42, 6.65, 0.58], "O25": [2.36, 10.09, 7.26], "O26": [10.72, 2.45, 6.21], "O27": [9.4, 1.03, 9.89], "O28": [2.3, 2.55, 6.88], "O29": [0.96, 5.65, 10.34], "O30": [1.84, 0.39, 9.85], "O31": [2.12, 5.39, 2.17], "O32": [0.4, 8.61, 9.09], "O33": [4.26, 7.55, 1.46], "O34": [9.73, 8.74, -0.01], "O35": [9.16, 7.34, 4.22], "O36": [3.1, 5.13, 5.84], "O37": [6.96, 10.06, 10.73], "O38": [10.52, 9.24, 5.62], "O39": [3.54, 4.68, 8.58], "O40": [1.35, 8.22, 3.77], "O41": [11.09, 0.06, 1.25], "O42": [9.83, 6.76, 6.66], "O43": [10.41, 6.72, 1.72], "O44": [6.25, 4.98, 9.05], "O45": [6.51, 7.95, 2.59], "O46": [0.88, 5.03, 7.56], "O47": [1.72, 0.42, 4.64], "O48": [4.54, 7.12, 7.3], "O49": [4.6, 2.7, 2.71], "O50": [0.0, 3.03, 9.31], "O51": [5.93, 4.58, 6.08], "O52": [9.88, 0.93, 3.95], "O53": [4.34, 10.42, 4.97], "O54": [9.8, 3.81, 3.63], "O55": [8.12, 8.81, 7.96], "O56": [1.45, 8.19, 0.75], "O57": [7.37, 5.39, 3.35], "O58": [1.94, 3.0, 3.96], "O59": [8.65, 4.44, 6.41], "O60": [4.61, 5.44, 3.57], "O61": [9.11, 6.43, 9.35], "O62": [7.87, 1.87, 6.7], "O63": [7.07, 10.08, 5.03], "Sc64": [2.46, 9.35, 9.08], "Sc65": [-0.14, 10.44, 10.15], "Sc66": [5.54, 8.98, 0.95], "Sc67": [8.99, 9.73, 4.45], "Sc68": [4.95, 6.31, 5.55], "Sc69": [5.68, 6.03, 1.89], "Sc70": [2.48, 6.34, 7.51], "Sc71": [3.37, 0.88, 0.34], "Sc72": [5.64, 3.76, 4.16], "Sc73": [2.7, 3.39, 2.0], "Sc74": [1.22, 3.93, 5.71], "Sc75": [6.25, 1.68, 1.88], "Sc76": [0.05, 4.94, 2.54], "Sc77": [2.6, 6.38, 3.9], "Sc78": [10.13, 2.63, 0.06], "Sc79": [8.93, -0.09, 0.85], "Sc80": [6.15, 0.87, 5.85], "Sc81": [5.58, 9.08, 4.0], "Sc82": [7.86, 8.22, 9.87], "Sc83": [9.63, 1.86, 7.99], "Sc84": [1.66, 4.04, 9.36], "Sc85": [8.2, 3.71, 2.39], "Sc86": [0.03, 7.37, 5.23], "Sc87": [7.08, 3.67, 7.59], "Sc88": [2.77, 6.6, 0.54], "Sc89": [10.04, 8.7, 7.46], "Sc90": [0.25, 8.77, 2.19], "Sc91": [6.23, 8.53, 7.34], "Sc92": [-0.27, 7.25, 10.59], "Sc93": [9.09, 2.5, 4.99], "Sc94": [2.58, 9.24, 5.36], "Sc95": [3.46, 1.41, 4.06], "Sc96": [4.05, 3.46, 6.97], "Sc97": [4.89, 3.71, 10.18], "Sc98": [5.78, 0.57, 9.27], "Sc99": [9.92, 5.15, 7.85], "Sc100": [8.43, 7.24, 2.36], "Sc101": [8.11, 6.07, 5.29], "Sc102": [7.8, 5.11, 10.37], "Sc103": [1.11, 0.87, 6.58], "Sc104": [0.62, 1.41, 3.02], "P105": [4.82, 6.47, 9.22]}}, "gap_in_hse06_ev": 5.51, "gap_in_r2scan_ev": 4.25, "levels": [{"charges": "+2/+1", "above_valence_edge_in_hse06_ev": 4.99, "below_conduction_edge_in_hse06_ev": 0.53, "above_valence_edge_in_r2scan_ev": 4.07}, {"charges": "+1/0", "above_valence_edge_in_hse06_ev": 2.57, "below_conduction_edge_in_hse06_ev": 2.95, "above_valence_edge_in_r2scan_ev": 1.92}, {"charges": "0/−1", "above_valence_edge_in_hse06_ev": 4.91, "below_conduction_edge_in_hse06_ev": 0.6, "above_valence_edge_in_r2scan_ev": 4.01}, {"charges": "+2/0", "above_valence_edge_in_hse06_ev": 3.78, "below_conduction_edge_in_hse06_ev": 1.74, "above_valence_edge_in_r2scan_ev": 3.0}], "vertical_levels": [{"from_charge": "+1", "to_charge": "+2", "above_valence_edge_in_hse06_ev": 1.66, "below_conduction_edge_in_hse06_ev": 3.85}, {"from_charge": "+1", "to_charge": "0", "above_valence_edge_in_hse06_ev": 5.05, "below_conduction_edge_in_hse06_ev": 0.46}, {"from_charge": "0", "to_charge": "+1", "above_valence_edge_in_hse06_ev": 0.82, "below_conduction_edge_in_hse06_ev": 4.69}, {"from_charge": "−1", "to_charge": "0", "above_valence_edge_in_hse06_ev": 2.55, "below_conduction_edge_in_hse06_ev": 2.97}], "u_by_charge_in_hse06_ev": {"+1": -2.42, "0": 2.34}, "states_in_hse06": [{"charge": "+2", "unpaired_electrons": 0, "lowest_of_the_charges_tried_at_fermi_levels": "below 3.78 eV", "formation_energy_in_r2scan_ev": -0.9, "correction_included_in_hse06_ev": 0.22, "bonds_of_the_added_P": "O at 1.53, O at 1.53, O at 1.54, O at 1.54 Å", "unpaired_electrons_tried_in_either_method": [0], "starts": {"HSE06": 1, "r²SCAN": 9}, "largest_force_ev_per_angstrom": 0.05, "relaxed_positions_of_atoms_that_moved_over_0.15_angstrom": {"O1": [2.91, 2.84, 11.0], "O2": [1.43, 7.68, 6.61], "O3": [9.24, 9.33, 2.54], "O4": [4.67, 7.3, 10.19], "O5": [10.7, 0.33, 7.68], "O6": [8.22, 1.7, 1.45], "O7": [5.4, 10.21, 2.33], "O9": [8.51, 3.93, 8.8], "O10": [4.22, 4.9, 0.94], "O13": [6.72, 4.17, 0.88], "O14": [6.44, 7.35, 5.54], "O15": [6.51, 7.61, 8.54], "O16": [0.96, 5.65, 4.35], "O17": [7.11, 2.35, 3.85], "O18": [2.52, 0.78, 2.28], "O19": [5.88, 10.37, 7.62], "O20": [5.52, 2.54, 8.4], "O21": [4.7, 2.27, 5.5], "O22": [0.68, 3.2, 1.8], "O23": [3.84, 7.81, 4.81], "O24": [7.63, 6.82, 0.42], "O27": [9.19, 1.12, 9.79], "O28": [2.24, 2.5, 7.17], "O29": [1.66, 6.58, 9.69], "O30": [1.93, 0.71, 9.77], "O31": [1.95, 5.56, 1.92], "O32": [0.5, 8.96, 9.14], "O33": [4.13, 7.45, 1.96], "O34": [9.86, 8.91, -0.01], "O35": [9.3, 6.83, 3.84], "O36": [3.03, 5.01, 6.21], "O37": [6.92, 9.85, 10.67], "O38": [10.48, 9.24, 5.41], "O39": [3.33, 4.27, 8.86], "O41": [10.96, 0.48, 1.05], "O42": [9.55, 6.93, 6.46], "O43": [10.61, 6.91, 1.53], "O44": [5.92, 5.32, 9.15], "O45": [6.59, 7.79, 2.58], "O46": [0.56, 5.07, 7.32], "O48": [4.3, 6.8, 7.79], "O50": [0.0, 2.98, 9.49], "O51": [5.74, 4.54, 6.2], "O52": [10.0, 1.16, 3.95], "O54": [9.68, 3.95, 3.57], "O55": [8.55, 9.11, 7.95], "O56": [1.71, 8.46, 0.74], "O57": [7.02, 5.05, 3.46], "O59": [8.5, 4.49, 6.2], "O60": [4.39, 5.35, 3.76], "O61": [9.39, 6.57, 9.32], "O63": [7.13, 9.94, 5.11], "Sc64": [2.44, 9.58, 9.13], "Sc65": [-0.18, 10.7, 10.06], "Sc66": [5.53, 8.73, 0.96], "Sc67": [9.06, 10.06, 4.37], "Sc68": [4.69, 6.21, 5.72], "Sc69": [5.68, 5.85, 2.1], "Sc70": [2.16, 6.1, 7.79], "Sc71": [3.48, 0.73, 0.58], "Sc72": [5.56, 3.67, 4.26], "Sc73": [2.83, 3.65, 2.02], "Sc75": [6.21, 1.46, 2.03], "Sc76": [-0.02, 5.09, 2.54], "Sc77": [2.7, 6.71, 3.47], "Sc78": [10.28, 2.51, 0.27], "Sc81": [5.52, 8.88, 4.04], "Sc82": [8.12, 8.29, 9.74], "Sc84": [1.91, 2.84, 9.21], "Sc88": [3.06, 6.52, 0.49], "Sc89": [10.38, 8.73, 7.3], "Sc90": [0.44, 8.96, 2.12], "Sc91": [6.95, 8.83, 6.91], "Sc92": [0.03, 7.49, 10.5], "Sc93": [9.1, 2.7, 5.01], "Sc94": [2.46, 9.21, 5.52], "Sc96": [4.04, 3.42, 7.13], "Sc97": [4.78, 3.73, 10.36], "Sc99": [9.74, 5.33, 7.66], "Sc100": [8.63, 7.47, 2.11], "Sc101": [7.99, 6.05, 5.06], "Sc102": [7.91, 5.21, 10.37], "Sc103": [1.06, 1.01, 6.5], "Sc104": [0.74, 1.54, 3.04], "P105": [5.32, 6.73, 8.93]}}, {"charge": "+1", "unpaired_electrons": 1, "carriers": "on or beside the defect", "formation_energy_in_r2scan_ev": 3.18, "correction_included_in_hse06_ev": 0.01, "bonds_of_the_added_P": "O at 1.57, O at 1.57, O at 1.67, O at 1.87 Å", "atoms_with_most_spin": [{"atom": "P105", "spin": 0.46}, {"atom": "O4", "spin": 0.19, "from_the_added_atom_angstrom": 1.9, "bonds": "P at 1.87, Sc at 2.13, Sc at 2.21, Sc at 2.23 Å"}, {"atom": "O44", "spin": 0.16, "from_the_added_atom_angstrom": 1.7, "bonds": "P at 1.67, Sc at 2.17, Sc at 2.35, Sc at 2.52 Å"}], "other_minima": [{"uncorrected_energy_over_this_in_hse06_ev": -0.29, "unpaired_electrons": 1, "carriers": "some trapped elsewhere in the film"}], "unpaired_electrons_tried_in_either_method": [1], "starts": {"HSE06": 2, "r²SCAN": 21}, "largest_force_ev_per_angstrom": 0.036, "relaxed_positions_of_atoms_that_moved_over_0.15_angstrom": {"O1": [2.76, 2.97, 10.7], "O4": [3.3, 7.41, 9.3], "O9": [8.3, 3.72, 9.12], "O10": [4.11, 4.89, 0.82], "O13": [6.6, 4.14, 0.97], "O14": [6.67, 7.3, 5.72], "O15": [6.0, 7.94, 8.97], "O24": [7.35, 6.85, 0.56], "O29": [1.07, 5.73, 10.16], "O33": [4.38, 7.45, 1.31], "O39": [3.4, 4.55, 8.64], "O44": [6.01, 5.38, 9.04], "O48": [4.58, 6.72, 7.46], "O50": [-0.29, 3.3, 9.18], "O55": [8.32, 8.97, 7.99], "O63": [7.07, 9.95, 5.22], "Sc73": [2.78, 3.52, 1.9], "Sc78": [9.96, 2.74, 0.01], "Sc89": [10.22, 8.7, 7.48], "Sc91": [6.65, 8.78, 7.08], "Sc97": [4.69, 3.83, 10.2], "Sc102": [7.7, 5.24, 10.39], "P105": [5.01, 6.72, 8.97]}}, {"charge": "0", "unpaired_electrons": 0, "carriers": "on or beside the defect", "lowest_of_the_charges_tried_at_fermi_levels": "above 3.78 eV and below 4.91 eV", "formation_energy_in_r2scan_ev": 5.1, "bonds_of_the_added_P": "O at 1.59, O at 1.59, O at 1.66 Å", "unpaired_electrons_tried_in_either_method": [0, 2], "starts": {"HSE06": 2, "r²SCAN": 36}, "largest_force_ev_per_angstrom": 0.02, "relaxed_positions_of_atoms_that_moved_over_0.15_angstrom": {"O1": [2.77, 2.97, 10.78], "O4": [2.8, 7.42, 9.29], "O10": [4.09, 4.91, 0.88], "O13": [6.59, 4.11, 0.9], "O15": [6.48, 7.52, 8.66], "O19": [5.71, 10.24, 7.68], "O20": [5.56, 2.3, 7.94], "O31": [1.99, 5.47, 2.23], "O33": [4.34, 7.47, 1.34], "O35": [9.15, 7.19, 4.22], "O39": [3.46, 4.45, 8.69], "O44": [6.16, 5.06, 8.87], "O48": [4.59, 6.63, 7.54], "O50": [-0.14, 3.08, 9.27], "O51": [6.07, 4.61, 5.96], "O54": [9.68, 3.9, 3.61], "O55": [8.45, 9.11, 8.06], "O63": [7.09, 10.01, 5.27], "Sc70": [2.48, 6.29, 7.65], "Sc73": [2.75, 3.55, 1.94], "Sc80": [6.01, 0.94, 6.05], "Sc89": [10.28, 8.74, 7.44], "Sc91": [6.84, 8.76, 7.04], "Sc97": [4.68, 3.87, 10.32], "Sc101": [8.02, 5.92, 5.19], "P105": [5.31, 6.48, 8.95]}}, {"charge": "−1", "unpaired_electrons": 1, "carriers": "on or beside the defect", "lowest_of_the_charges_tried_at_fermi_levels": "above 4.91 eV", "formation_energy_in_r2scan_ev": 9.11, "correction_included_in_hse06_ev": 0.1, "bonds_of_the_added_P": "O at 1.62, O at 1.62 Å", "atoms_with_most_spin": [{"atom": "P105", "spin": 0.63}], "other_minima": [{"uncorrected_energy_over_this_in_hse06_ev": 0.42, "unpaired_electrons": 1}], "unpaired_electrons_tried_in_either_method": [1], "starts": {"HSE06": 2, "r²SCAN": 30}, "largest_force_ev_per_angstrom": 0.028, "relaxed_positions_of_atoms_that_moved_over_0.15_angstrom": {"O2": [1.57, 7.66, 6.47], "O4": [2.75, 7.35, 9.36], "O5": [10.81, 0.2, 7.7], "O9": [8.78, 3.68, 8.89], "O10": [4.12, 4.94, 0.87], "O15": [6.64, 7.35, 8.46], "O19": [5.79, 10.15, 7.68], "O20": [5.55, 2.15, 7.85], "O35": [9.2, 7.12, 4.1], "O37": [6.93, 9.88, 10.64], "O38": [10.46, 9.24, 5.46], "O39": [3.47, 4.5, 8.66], "O44": [6.28, 4.52, 9.08], "O48": [4.45, 7.08, 7.49], "O50": [0.11, 2.72, 9.42], "O52": [9.91, 1.09, 3.89], "O54": [9.69, 3.95, 3.61], "O55": [8.54, 9.11, 8.05], "O56": [1.47, 8.08, 0.86], "O63": [7.1, 10.02, 5.22], "Sc67": [9.0, 9.97, 4.4], "Sc70": [2.44, 6.31, 7.66], "Sc73": [2.79, 3.55, 1.94], "Sc80": [6.01, 0.93, 6.08], "Sc82": [8.0, 8.2, 9.8], "Sc89": [10.35, 8.75, 7.38], "Sc91": [6.97, 8.76, 6.96], "Sc97": [4.77, 3.91, 10.29], "Sc101": [8.06, 5.98, 5.16], "Sc103": [1.23, 0.97, 6.59], "P105": [5.11, 7.2, 8.97]}}]}